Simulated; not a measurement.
{"material": "amorphous SiO₂/largely crystalline HfO₂ with an oxide layer of 75% Ta and 25% Lu", "family": "dipole layers between amorphous silica and largely crystalline hafnia", "design": {"dopant": "Lu", "codopant": "Ta", "share": 75}, "added_cations_1e14_per_cm2": {"Lu": 1.81, "Ta": 5.44}, "method": "Learned potentials made this structure. NEP89 quenched the two films, and PET-MAD relaxed them, and then, with every mass set to 25 u, melted the middle of the stack at 5000 K, held it at 3200 K for 4.5 ps, cooled it to 1400 K in 9 ps and then to 100 K, and relaxed it. r²SCAN at 500 eV (PAW, Γ point, dipole correction) then relaxed it for up to 12 steps, towards 0.12 eV/Å. Atoms tagged 0 stayed where the potentials put them, and those tagged 2 moved as one body. The undoped stacks' and crystalline oxides' values were calculated beforehand in the DFT code, with the same PAW files. A threshold shift is the vacuum step of a blank, which is the same stack with a layer of HfO₂, less this stack's.", "check_against_measurements": "This method missed its check: for six elements, differences between mean shifts were 0.32 V off, where 0.25 was allowed and predicting no change gives 0.44. That supports a large change's direction, and not its size. The other quantities are unchecked. No measured shift was compared for Lu.", "limits": "There is no silicon channel, gate metal or fixed charge, and the layer was put at the interface by hand. The potentials have no explicit long-range electrostatics. PET-MAD's energies favour large dipoles more than r²SCAN's do, so it probably exaggerates differences between layers. The slab's free faces can set its gap. The melt's height is fixed by an assumed volume for each oxide, which the added thickness mostly repeats.", "note": "This is one small glass. Its step scatters from glass to glass by 0.6 to 1.2 V, depending on the layer, so only the mean of many is a prediction. A state's shares are as the DFT code divides it among the atoms, and another division would give other shares.", "zero_of_the_shifts": "The blank only adds HfO₂ to HfO₂, which should shift nothing, yet its vacuum step lies 0.26 ± 0.05 V from that of the stack with no layer, for an unknown cause. So the zero of these shifts is unsure by about that much, and those from the blank were mostly more negative than the measured ones.", "threshold_shift_of_all_cells_V": {"mean": 0.035, "standard_error": 0.078, "cells": 127, "mean_from_the_stack_with_no_layer": 0.296}, "r2SCAN": {"vacuum_step_hafnia_less_silica_eV": -2.074, "slab_gap_eV": 3.719, "highest_filled_state_shares": {"Si": 0.04, "O": 0.92, "Hf": 0.0, "Lu": 0.04, "Ta": 0.0}, "lowest_empty_state_shares": {"Si": 0.0, "O": 0.4, "Hf": 0.58, "Lu": 0.0, "Ta": 0.02}, "threshold_shift_V": 0.827, "largest_force_left_eV_per_angstrom": 0.115, "dopants": {"Lu": {"effective_coordination_number": 5.38, "oxygen_bond_angstrom": 2.271, "share_of_its_oxygens_on_Si": 0.31, "share_of_its_oxygens_on_Hf": 0.46}, "Ta": {"effective_coordination_number": 5.17, "oxygen_bond_angstrom": 1.952, "share_of_its_oxygens_on_Si": 0.33, "share_of_its_oxygens_on_Hf": 0.52}}, "Si_O_Si_bridges": 43, "oxygens_on_one_Si": 11, "O_O_bonds": 0}, "structure_from_the_learned_potentials": {"cell_angstrom": [10.5, 10.5, 30.0], "elements": "Si O O O O O O Si O Si O O Si O Si Si O O O O O O O Si O Si Si Si O Si O O Si O Si O O O Si Si O O O O O O Si Si O O O O O O Si Si O O O O O Si Si O O O O Si O Si O Si Hf O O Hf O O Hf Hf Hf O O Hf O O Hf O O O O O O Hf Hf O O Hf O O O O O O O O Hf O O Hf O O Hf Hf O O Hf O O O O O O Hf O Hf O O O Hf O O O Hf Hf Hf Hf O O O O O Hf Hf Lu O O O O Ta Lu O Ta O O O O O O O Ta O O O O Ta O O Ta Ta", "tags": "11101010101011101001100101010110001111101001011000011100110100110100000121111222111222112121221211121112111222122122121122212111121221212121222211111111111111111111111111", "positions_angstrom": [[8.492, 3.884, 11.607], [2.416, 1.138, 12.372], [9.449, 5.729, 15.156], [4.388, 4.452, 6.313], [0.473, 9.584, 11.534], [7.135, 4.186, 6.246], [2.071, 5.08, 10.943], [8.097, 5.47, 6.621], [8.39, 2.285, 11.853], [2.338, 1.19, 6.057], [6.604, 1.328, 10.027], [5.652, 2.505, 7.69], [5.749, 7.487, 9.936], [6.025, 8.661, 11.039], [0.913, 3.068, 14.025], [0.326, 8.301, 8.682], [3.964, 7.452, 13.351], [5.387, 7.601, 8.291], [7.51, 8.94, 7.224], [7.221, 0.178, 12.439], [1.15, 1.513, 14.529], [2.685, 3.723, 8.025], [7.8, 0.941, 7.814], [0.953, 3.902, 11.02], [9.202, 10.196, 5.669], [7.761, 0.987, 11.116], [0.176, 9.542, 6.0], [1.888, 8.968, 10.994], [9.549, 5.746, 5.92], [3.554, 0.952, 11.237], [7.14, 6.663, 9.994], [5.148, 8.707, 6.029], [6.307, 1.23, 8.462], [0.181, 9.492, 7.614], [2.54, 0.916, 13.961], [2.854, 7.461, 17.336], [9.63, 8.203, 9.742], [5.304, 9.75, 13.303], [7.324, 5.236, 9.297], [5.132, 10.328, 6.285], [1.165, 3.23, 12.452], [1.743, 5.409, 6.085], [5.978, 4.854, 8.527], [1.994, 7.586, 11.822], [0.517, 6.892, 7.892], [3.345, 1.707, 9.803], [4.134, 8.894, 14.006], [0.481, 6.482, 6.318], [0.49, 7.967, 5.532], [2.345, 2.781, 5.6], [3.814, 0.568, 5.74], [3.766, 4.828, 13.141], [1.72, 8.586, 9.434], [9.917, 4.452, 11.115], [2.765, 4.144, 6.455], [6.256, 7.944, 6.96], [7.48, 4.108, 10.398], [2.809, 9.823, 14.206], [8.501, 5.274, 8.197], [4.87, 1.562, 11.888], [6.557, 0.323, 5.622], [7.849, 10.387, 6.553], [6.821, 8.974, 12.506], [8.425, 8.578, 12.065], [1.267, 0.123, 5.428], [1.058, 2.851, 9.77], [5.297, 0.058, 7.911], [2.272, 2.344, 8.77], [1.971, 1.234, 7.641], [5.749, 4.013, 7.136], [7.004, 6.656, 6.341], [9.464, 9.2, 11.02], [10.046, 2.194, 24.137], [9.884, 3.402, 14.285], [5.409, 2.219, 19.096], [9.196, 5.618, 20.616], [7.227, 5.248, 16.037], [3.648, 3.943, 24.564], [2.205, 7.441, 23.042], [4.796, 5.691, 24.13], [9.323, 2.329, 20.689], [2.61, 0.426, 20.862], [5.276, 5.41, 19.117], [10.044, 5.693, 24.146], [6.046, 5.692, 22.545], [6.088, 0.441, 24.511], [6.681, 0.703, 19.206], [8.072, 3.96, 21.066], [8.896, 7.444, 24.572], [8.24, 2.322, 18.997], [8.899, 0.45, 24.572], [10.411, 0.621, 20.263], [8.897, 3.942, 24.567], [4.794, 9.188, 24.136], [1.482, 7.449, 19.108], [0.795, 9.186, 22.56], [2.393, 2.258, 19.058], [4.088, 5.765, 17.533], [3.428, 4.021, 16.836], [0.839, 3.945, 24.51], [7.847, 7.253, 20.96], [2.702, 0.003, 17.112], [8.233, 5.847, 18.855], [3.323, 9.19, 22.748], [2.646, 7.372, 20.942], [5.485, 7.378, 17.478], [4.04, 5.792, 20.632], [8.575, 2.194, 22.748], [0.839, 0.443, 24.51], [7.461, 7.443, 23.038], [7.828, 9.132, 19.213], [3.647, 7.441, 24.563], [10.046, 9.192, 24.147], [6.849, 7.373, 19.06], [8.574, 9.195, 22.761], [3.32, 5.692, 22.747], [9.42, 9.25, 20.362], [0.802, 2.192, 22.555], [0.344, 6.199, 17.821], [7.949, 0.57, 20.918], [0.794, 5.696, 22.558], [3.326, 2.19, 22.754], [6.088, 3.948, 24.51], [3.944, 2.105, 20.386], [3.648, 0.439, 24.567], [4.142, 9.278, 20.738], [2.615, 5.569, 19.079], [5.776, 3.45, 14.517], [3.449, 3.934, 21.069], [7.462, 0.444, 23.044], [0.302, 9.149, 18.791], [8.573, 5.694, 22.757], [6.087, 7.438, 24.506], [6.377, 7.112, 15.592], [7.459, 3.944, 23.038], [1.512, 0.398, 18.896], [4.794, 2.191, 24.143], [7.873, 4.573, 12.947], [6.048, 2.198, 22.56], [4.72, 5.775, 15.524], [0.838, 7.444, 24.52], [6.048, 9.187, 22.553], [2.21, 3.941, 23.038], [2.211, 0.44, 23.039], [5.783, 1.444, 13.674], [3.79, 1.832, 14.551], [5.202, 7.634, 20.329], [10.449, 3.961, 19.985], [4.53, 6.591, 10.593], [8.206, 4.157, 14.758], [1.212, 3.851, 18.163], [5.188, 0.403, 20.78], [9.147, 5.952, 16.98], [10.386, 7.316, 20.42], [5.242, 9.811, 18.444], [0.197, 1.609, 17.64], [8.887, 0.1, 10.42], [2.845, 9.12, 19.155], [7.979, 7.51, 16.888], [4.714, 8.733, 15.559], [3.893, 9.132, 17.323], [6.815, 7.908, 13.825], [9.464, 3.963, 17.15], [3.27, 9.833, 10.997], [7.698, 0.568, 17.372], [3.291, 6.215, 11.934], [7.946, 2.409, 15.535], [1.963, 3.972, 14.831], [8.872, 1.994, 17.217], [3.985, 4.02, 14.892]]}, "structure_after_r2SCAN": {"cell_angstrom": [10.5, 10.5, 30.0], "elements": "Si O O O O O O Si O Si O O Si O Si Si O O O O O O O Si O Si Si Si O Si O O Si O Si O O O Si Si O O O O O O Si Si O O O O O O Si Si O O O O O Si Si O O O O Si O Si O Si Hf O O Hf O O Hf Hf Hf O O Hf O O Hf O O O O O O Hf Hf O O Hf O O O O O O O O Hf O O Hf O O Hf Hf O O Hf O O O O O O Hf O Hf O O O Hf O O O Hf Hf Hf Hf O O O O O Hf Hf Lu O O O O Ta Lu O Ta O O O O O O O Ta O O O O Ta O O Ta Ta", "tags": "11101010101011101001100101010110001111101001011000011100110100110100000121111222111222112121221211121112111222122122121122212111121221212121222211111111111111111111111111", "positions_angstrom": [[8.482, 3.815, 11.518], [2.432, 1.347, 12.323], [9.294, 5.508, 15.129], [4.388, 4.452, 6.313], [0.448, 9.542, 11.582], [7.135, 4.186, 6.246], [1.994, 4.941, 11.02], [8.097, 5.47, 6.621], [8.432, 2.216, 11.758], [2.338, 1.19, 6.057], [6.591, 1.274, 10.029], [5.652, 2.505, 7.69], [5.732, 7.449, 9.924], [5.992, 8.608, 11.051], [0.715, 2.912, 14.009], [0.326, 8.301, 8.682], [3.944, 7.388, 13.267], [5.387, 7.601, 8.291], [7.51, 8.94, 7.224], [7.238, 0.11, 12.431], [1.118, 1.38, 14.47], [2.685, 3.723, 8.025], [7.8, 0.941, 7.814], [0.822, 3.822, 10.993], [9.202, 10.196, 5.669], [7.757, 0.908, 11.091], [0.176, 9.542, 6.0], [1.864, 8.969, 10.998], [9.549, 5.746, 5.92], [3.571, 0.989, 11.22], [7.126, 6.633, 10.013], [5.148, 8.707, 6.029], [6.307, 1.23, 8.462], [0.181, 9.492, 7.614], [2.53, 0.907, 13.871], [2.628, 7.213, 17.235], [9.655, 8.136, 9.765], [5.336, 9.677, 13.335], [7.322, 5.215, 9.299], [5.132, 10.328, 6.285], [0.664, 3.096, 12.417], [1.743, 5.409, 6.085], [5.978, 4.854, 8.527], [1.97, 7.533, 11.741], [0.517, 6.892, 7.892], [3.384, 1.724, 9.781], [4.089, 8.837, 13.913], [0.481, 6.482, 6.318], [0.49, 7.967, 5.532], [2.345, 2.781, 5.6], [3.814, 0.568, 5.74], [3.75, 4.75, 13.055], [1.714, 8.649, 9.427], [9.822, 4.467, 10.891], [2.765, 4.144, 6.455], [6.256, 7.944, 6.96], [7.374, 4.07, 10.403], [2.789, 9.806, 14.01], [8.501, 5.274, 8.197], [4.911, 1.485, 11.91], [6.557, 0.323, 5.622], [7.849, 10.387, 6.553], [6.81, 8.896, 12.507], [8.413, 8.497, 12.088], [1.267, 0.123, 5.428], [1.037, 2.774, 9.764], [5.297, 0.058, 7.911], [2.272, 2.344, 8.77], [1.971, 1.234, 7.641], [5.749, 4.013, 7.136], [7.004, 6.656, 6.341], [9.454, 9.123, 11.041], [9.884, 1.93, 24.051], [9.731, 3.088, 14.566], [5.17, 1.956, 18.999], [8.999, 5.345, 20.52], [7.041, 5.096, 15.97], [3.486, 3.678, 24.478], [2.044, 7.177, 22.956], [4.635, 5.427, 24.044], [9.102, 2.056, 20.583], [2.398, 0.159, 20.758], [5.114, 5.213, 19.026], [9.882, 5.429, 24.06], [5.884, 5.428, 22.459], [5.926, 0.177, 24.425], [6.452, 0.449, 19.145], [7.878, 3.694, 20.98], [8.735, 7.18, 24.486], [8.001, 2.031, 18.912], [8.738, 0.186, 24.486], [10.183, 0.343, 20.176], [8.736, 3.678, 24.481], [4.633, 8.924, 24.05], [1.26, 7.17, 19.041], [0.634, 8.922, 22.474], [2.153, 1.986, 18.954], [3.909, 5.555, 17.44], [3.265, 3.843, 16.699], [0.677, 3.68, 24.424], [7.667, 7.008, 20.881], [2.431, -0.269, 17.003], [8.007, 5.585, 18.798], [3.162, 8.926, 22.662], [2.442, 7.1, 20.854], [5.27, 7.22, 17.417], [3.84, 5.539, 20.542], [8.414, 1.93, 22.662], [0.678, 0.179, 24.424], [7.3, 7.179, 22.953], [7.553, 8.883, 19.152], [3.486, 7.177, 24.477], [9.885, 8.928, 24.061], [6.612, 7.078, 19.008], [8.413, 8.931, 22.675], [3.158, 5.428, 22.661], [9.167, 8.966, 20.269], [0.641, 1.928, 22.469], [0.138, 5.859, 17.795], [7.738, 0.307, 20.842], [0.632, 5.432, 22.472], [3.165, 1.926, 22.668], [5.927, 3.684, 24.425], [3.715, 1.836, 20.289], [3.487, 0.175, 24.481], [3.939, 9.048, 20.597], [2.44, 5.31, 18.989], [5.773, 3.442, 14.368], [3.268, 3.67, 20.973], [7.3, 0.18, 22.958], [0.045, 8.86, 18.706], [8.412, 5.43, 22.671], [5.926, 7.174, 24.42], [6.208, 6.986, 15.53], [7.297, 3.68, 22.952], [1.257, 0.116, 18.805], [4.633, 1.927, 24.057], [7.973, 4.44, 12.934], [5.887, 1.934, 22.474], [4.571, 5.638, 15.455], [0.676, 7.18, 24.434], [5.887, 8.923, 22.467], [2.048, 3.677, 22.952], [2.05, 0.176, 22.954], [5.837, 1.352, 13.718], [3.786, 1.763, 14.548], [4.99, 7.375, 20.303], [10.238, 3.686, 19.877], [4.484, 6.545, 10.526], [7.982, 3.921, 14.736], [1.004, 3.59, 18.069], [4.976, 0.18, 20.763], [8.923, 5.727, 16.913], [10.186, 7.043, 20.358], [4.907, 9.582, 18.486], [-0.082, 1.346, 17.554], [8.857, -0.009, 10.396], [2.564, 8.849, 19.066], [7.798, 7.306, 16.857], [4.535, 8.61, 15.503], [3.639, 8.887, 17.249], [6.768, 7.799, 13.817], [9.061, 3.705, 17.069], [3.216, 9.87, 11.083], [7.41, 0.318, 17.281], [3.247, 6.155, 11.857], [7.629, 2.09, 15.386], [1.881, 3.848, 14.62], [8.606, 1.739, 17.098], [3.892, 3.897, 14.754]]}, "run_times": ["melt and quench of 2 cells with the learned potential PET-MAD, 64 runs (170 atoms): 3,289 to 6,056 s each on 4 vCPUs (AMD EPYC, Intel Xeon).", "r²SCAN relaxation, 127 runs (170 atoms): 133 to 1,243 s each on 16 vCPUs (AMD EPYC, Intel Xeon).", "HSE06 single point, 4 runs (170 atoms): 658 to 1,104 s each on 16 vCPUs (AMD EPYC, Intel Xeon)."]}